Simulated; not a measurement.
{"site": "a vacancy of O", "place": "0.9 Å into the Si₀.₇₅Ge₀.₂₅ from interface 1, strained Si₀.₇₅Ge₀.₂₅(001) under SiO₂", "stack": "SiO₂ on strained Si₀.₇₅Ge₀.₂₅(001)", "model": "The clean cell has 208 atoms and is 10.9 × 10.9 Å in the plane. It repeats 18 Å of Si₀.₇₅Ge₀.₂₅ and 12 Å of amorphous SiO₂, with no vacuum. In the plane the Si₀.₇₅Ge₀.₂₅ has r²SCAN's lattice constant of Si (a = 5.444 Å). The alloy is ordered, but its atoms that bond to the film's anions are all Si, and so are those that bear H. Its band edges are those of a 16-atom cell of another order, which in r²SCAN lay within 0.06 eV (about 10% of the gap) of the mean of six random 64-atom ones. The film is one small, fully bonded network of about 2.2 g/cm³, which stands in for the glass. The channel's atoms with one, two and three bonds to O number 2, 5 and 2 at interface 1, and 2, 5 and 0 at interface 2. The cell has the bonds of a model of SiO₂ on Si(001). That is one of 48 networks that were annealed by switching bonds under a model of springs, with six H atoms on chosen sorts of site. The learned potential PET-MAD relaxed the lowest, and r²SCAN chose among eight for a low energy, a clean gap, a small field in the channel and a usual density. The cell was aged until 47 anneals and pushes with PET-MAD proposed nothing that r²SCAN put 0.01 eV lower. r²SCAN then relaxed its atoms and its period. A real interface has many local structures, and this is only one. The disorder of so small a cell leaves a built-in field of about 0.5 V/nm in the film, in HSE06, which shifts its levels with depth. The alloy's order has two planes of pure Si and two of half Ge in turn, which a trend with depth will follow. The three planes beside interface 2 have no Ge.", "method": "Plane-wave PAW DFT in our DFT code, with waves that fade out about a cutoff of 510 eV and end at 561, the one k-point (¼, ¼, ¼) and 0.01 eV of Gaussian smearing. A model of springs sketched routes for this step, with its possible partners and the sides from which they meet. PET-MAD and another learned potential followed those, and proposed 4 routes. The meta-GGA r²SCAN took a single point at each one's top, and relaxed the ends of each, with all atoms free in a fixed lattice. It ran a climbing-image nudged elastic band of five inner images on 1 of them. The screened hybrid HSE06 then relaxed that route's ends and band again. The values in the double range-separated hybrid HISS are single points on HSE06's structures. The values in r²SCAN+rVV10 and the GGA RPBE are single points on r²SCAN's structures. The periodic images of each stage's fitted dipole are removed by this study's own model of layered dielectrics. Every functional's start, top and end were solved with a search for lower electronic states. This is one step at one site of one model, and another mechanism can be lower. The energies have no vibrations, tunnelling or temperature.", "known_errors": "Against 10 measured activation energies of H₂'s reaction with dangling bonds and of the H's loss, with zero-point terms, HSE06 was 0.35 eV off on average (16% of their size). That missed our marks, but beat predicting no change between like cases. The others' mean misses were: HISS 0.36 eV (17%), r²SCAN 0.39 eV (18%). At the Si and Ge of a channel, its barriers counted from H₂ in the gas were on average 0.33 eV too low (21%), and its energies to free an H atom 0.48 eV too high (18%). Some of the measured barriers count from H₂ dissolved in the oxide, which could move that first error by 0.1 eV (6%) either way. Those are all in Si, SiGe, SiC or SiO₂, and no other material's, passivant's or step's energy was checked. In 162 cases drawn at random, a wider search from another seed found a top over 0.1 eV lower in r²SCAN for 11, by up to 1.05 eV (65% of its barrier). In 124 cases, VASP's r²SCAN barrier on the same structures differed by 0.01 eV on average (0.9%). A site alone was relaxed once from the clean stack's structure, with no search for lower forms. ", "notes": ["The path was begun for the named step, so a more direct one between these ends can be much lower.", "In HSE06 and r²SCAN the step between the relaxed ends differs from its name, as Si98–Si99 is parted at both ends and Si98–N209 is bonded at both ends."], "conventions": "The reaction energy is the end's less the start's. Each is this route's own local minimum, with the reactants or the products side by side, and their lowest form can lie well under it. Atoms keep their numbers in the clean stack, but for added ones and the site's own H, which follow those, and z runs across the layers. Each near atom is given in one periodic image, so a bond may cross the cell's edge. An IAO charge is an atom's charge in our DFT code's intrinsic atomic orbitals.", "barrier_eV": {"HSE06": 0.49, "HISS": 0.44, "r²SCAN": 0.46, "r²SCAN+rVV10": 0.47, "RPBE": 0.68}, "reverse_barrier_eV": {"HSE06": 0.83, "HISS": 0.98, "r²SCAN": 0.87, "r²SCAN+rVV10": 0.85, "RPBE": 0.75}, "reaction_energy_eV": {"HSE06": -0.34, "HISS": -0.55, "r²SCAN": -0.4, "r²SCAN+rVV10": -0.38, "RPBE": -0.07}, "eV over the neutral site alone and NH₃ in the gas": {"start": {"HSE06": -0.13, "HISS": -0.16, "r²SCAN": -0.31, "r²SCAN+rVV10": -0.57, "RPBE": 0.45}, "top": {"HSE06": 0.36, "HISS": 0.28, "r²SCAN": 0.15, "r²SCAN+rVV10": -0.1, "RPBE": 1.13}, "end": {"HSE06": -0.47, "HISS": -0.71, "r²SCAN": -0.72, "r²SCAN+rVV10": -0.95, "RPBE": 0.38}}, "agreement_of_the_functionals": {"spread_of_the_barrier": "0.24 eV, or 49% of HSE06's barrier", "all_give_the_reaction_energy_one_sign": true}, "paths": {"HSE06": {"distance_along_it_angstrom": [0.0, 0.82, 1.62, 2.48, 3.11, 3.67, 4.26], "uncorrected_energy_eV": [0.0, 0.1, 0.3, 0.48, -0.15, -0.32, -0.36], "lengths_angstrom": {"Si98–Si99": [2.68, 2.95, 3.34, 3.62, 3.76, 3.78, 3.72], "Si98–N209": [1.94, 1.89, 1.87, 1.79, 1.69, 1.7, 1.71], "Si99–H212": [2.61, 2.47, 2.22, 1.79, 1.47, 1.47, 1.48], "N209–H212": [1.02, 1.01, 1.03, 1.25, 1.97, 2.25, 2.32]}}, "r²SCAN": {"distance_along_it_angstrom": [0.0, 0.8, 1.74, 2.52, 3.16, 3.86, 4.44], "uncorrected_energy_eV": [0.0, 0.08, 0.33, 0.46, -0.15, -0.39, -0.42], "lengths_angstrom": {"Si98–Si99": [2.68, 2.89, 3.36, 3.61, 3.74, 3.77, 3.71], "Si98–N209": [1.95, 1.91, 1.88, 1.8, 1.7, 1.71, 1.71], "Si99–H212": [2.64, 2.51, 2.21, 1.81, 1.47, 1.47, 1.48], "N209–H212": [1.02, 1.02, 1.03, 1.23, 1.94, 2.27, 2.34]}}}, "hydrogen's_vibrations_in_r²SCAN": {"moving_atoms_with_all_others_held": ["H212"], "harmonic_modes_per_cm": {"start": [1060, 1208, 3376], "top": ["749i", 1180, 1340], "end": [598, 801, 2184]}, "zero_point_energy_to_add_eV": {"barrier": {"H": -0.194, "D": -0.137}, "reverse_barrier": {"H": -0.066, "D": -0.047}, "reaction_energy": {"H": -0.128, "D": -0.09}}}, "rates": {"about": "Estimates as (kT/h) exp(−barrier/kT), with any zero-point term above, and with no entropy or tunnelling. They are for atoms that already lie as at that end, so the supply of a reactant isn't in them. A barrier under 0.15 eV has none, nor has a path with no top between its ends, or an end that is held or that lies over a dip. The isotope ratio is from the harmonic partition functions of the modes above. An error of 0.1 eV is a factor of 18 at 125 °C, and of 6 at 400 °C.", "forward at 125 °C": {"log10_per_second": {"HSE06": 9.2, "HISS": 9.8, "r²SCAN": 9.6, "r²SCAN+rVV10": 9.4, "RPBE": 6.8}, "spread_in_decades": 3.0, "rate_over_that_with_D_for_every_moving_H": 5.3}, "forward at 400 °C": {"log10_per_second": {"HSE06": 10.9, "HISS": 11.3, "r²SCAN": 11.2, "r²SCAN+rVV10": 11.1, "RPBE": 9.5}, "spread_in_decades": 1.8, "rate_over_that_with_D_for_every_moving_H": 2.7}, "reverse at 125 °C": {"log10_per_second": {"HSE06": 3.2, "HISS": 1.3, "r²SCAN": 2.7, "r²SCAN+rVV10": 3.0, "RPBE": 4.3}, "spread_in_decades": 3.0, "rate_over_that_with_D_for_every_moving_H": 2.0}, "reverse at 400 °C": {"log10_per_second": {"HSE06": 7.4, "HISS": 6.3, "r²SCAN": 7.1, "r²SCAN+rVV10": 7.3, "RPBE": 8.0}, "spread_in_decades": 1.7, "rate_over_that_with_D_for_every_moving_H": 1.7}}, "electrons_in_HSE06": {"gap of Si₀.₇₅Ge₀.₂₅, eV": 0.91, "start": {"iao_charges": {"N209": -0.7, "H210": 0.33, "H211": 0.33, "H212": 0.34, "Si99": 0.41, "Si98": 0.68}}, "top": {"iao_charges": {"N209": -0.78, "H210": 0.33, "H211": 0.32, "H212": 0.16, "Si99": 0.35, "Si98": 0.92}, "localised orbitals over the valence edge of Si₀.₇₅Ge₀.₂₅": [{"eV": -0.3, "spin": "both", "filling": 1.0, "largest_shares": {"Si99": 0.16, "H212": 0.14, "N209": 0.08, "Si92": 0.05}}]}, "end": {"iao_charges": {"N209": -0.93, "H210": 0.31, "H211": 0.31, "H212": -0.14, "Si99": 0.7, "Si98": 0.96}}}, "ends_in_HSE06": {"start": [{"atom": "N209"}, {"atom": "H210"}, {"atom": "H211"}, {"atom": "H212"}, {"atom": "Si99"}, {"atom": "Si98"}], "end": [{"atom": "N209"}, {"atom": "H210"}, {"atom": "H211"}, {"atom": "H212"}, {"atom": "Si99"}, {"atom": "Si98"}]}, "near_atoms_in_HSE06_angstrom": {"start": {"H212": [-0.49, -0.34, 1.2], "N209": [0.51, -0.52, 1.11], "Si99": [-0.94, 0.98, -1.0], "H211": [0.96, 0.33, 1.47], "H210": [0.75, -1.3, 1.72], "Si98": [1.12, -0.71, -0.71], "O190": [-1.66, 1.5, 0.44], "O108": [-0.64, -2.81, -0.48], "Si90": [0.08, -2.37, -1.95], "O200": [1.86, 2.04, 1.8], "Si92": [-0.13, 2.73, -2.3], "Ge91": [-2.71, 0.0, -2.24], "Ge95": [2.73, 0.32, -2.07], "O203": [2.43, -1.62, -0.03], "O166": [-1.27, -0.54, 3.74], "Si105": [2.47, 3.07, 0.63], "Si131": [-3.01, 2.11, 1.08], "O157": [0.33, -2.56, 3.31], "Si81": [-1.36, -1.39, -3.59], "Si84": [1.34, 1.49, -3.62], "O183": [0.19, 1.74, 3.76], "O188": [2.77, -2.24, 2.46], "Si117": [1.7, 2.21, 3.42], "Si124": [-1.12, -2.17, 3.92], "Si123": [3.52, -2.09, 1.03], "O177": [-2.25, -2.88, 3.04], "Si126": [-0.53, 0.59, 4.64], "Si127": [1.84, -3.12, 3.43], "O152": [4.73, -1.02, 1.24], "O196": [-3.6, 3.38, 0.26], "O198": [2.7, 1.25, 4.23], "Si85": [4.0, -1.29, -3.4]}, "top, those over 0.1 Å from the start": {"H212": [0.0, 0.0, 0.0], "N209": [0.9, -0.59, 0.63], "Si99": [-1.12, 1.08, -0.88], "H211": [1.38, 0.15, 1.14], "H210": [0.56, -1.3, 1.27], "Si98": [1.69, -1.2, -0.87], "O190": [-1.78, 1.79, 0.47], "Si90": [0.11, -2.46, -1.99], "Ge95": [2.85, 0.32, -2.13], "O203": [2.89, -2.12, -0.26], "Si131": [-3.12, 2.21, 1.21], "O157": [0.35, -2.45, 3.17], "O188": [2.83, -2.28, 2.39], "Si124": [-1.1, -2.09, 3.84], "Si123": [3.77, -2.27, 1.09], "O152": [4.83, -1.06, 1.3], "O196": [-3.79, 3.46, 0.43]}, "end, those over 0.1 Å from the start": {"H212": [-0.21, 0.16, -0.92], "N209": [1.15, -0.53, 0.83], "Si99": [-1.26, 1.19, -1.05], "H211": [0.72, 0.36, 0.96], "H210": [0.76, -1.2, 1.49], "Si98": [1.63, -1.13, -0.7], "O190": [-1.73, 1.61, 0.47], "O200": [1.82, 2.15, 1.81], "Ge91": [-2.82, -0.02, -2.29], "O203": [2.8, -2.2, -0.24], "Si131": [-3.08, 2.15, 1.16], "O157": [0.38, -2.46, 3.2], "O188": [2.89, -2.36, 2.44], "Si124": [-1.07, -2.1, 3.84], "Si123": [3.73, -2.28, 1.08]}}, "run_times": ["r²SCAN relaxation in our DFT code (208 atoms): 37 s on 16 vCPUs (AMD EPYC).", "r²SCAN single point with a search for lower states in our DFT code, 5 runs (207 to 211 atoms): 83 to 113 s each on 16 vCPUs (AMD EPYC).", "sketches of the reaction's routes from a model of springs: 4 s on 2 vCPUs (AMD EPYC).", "searches for saddles and their ends with a learned potential, and not DFT (211 atoms): 43 s on one shared H100.", "r²SCAN single point in our DFT code, 4 runs (211 atoms): 29 to 85 s each on 16 vCPUs (AMD EPYC, Intel Xeon).", "r²SCAN relaxation of a reaction's end in our DFT code, 9 runs (207 to 211 atoms): 67 to 159 s each on 16 vCPUs (AMD EPYC, Intel Xeon).", "search of the reaction's routes with the learned potential PET-MAD (211 atoms): 708 s on 16 vCPUs (AMD EPYC).", "r²SCAN elastic band in our DFT code (211 atoms): 718 s on 16 vCPUs (AMD EPYC).", "HSE06 relaxation in our DFT code (208 atoms): 221 s on 16 vCPUs (AMD EPYC).", "HSE06 single point with a search for lower states in our DFT code, 2 runs (207 to 208 atoms): 29 to 34 s each on one H100.", "HSE06 relaxation of a reaction's end in our DFT code, 2 runs (211 atoms): 183 to 599 s each on 16 vCPUs (AMD EPYC, Intel Xeon).", "HSE06 elastic band in our DFT code (211 atoms): 1,474 s on 32 vCPUs (AMD EPYC).", "HSE06 single point with a search for lower states in our DFT code, 3 runs (211 atoms): 386 to 659 s each on 32 vCPUs (AMD EPYC, AMD EPYC 9755).", "HSE06 relaxation of a reaction's end in our DFT code (207 atoms): 14 s on one H100.", "HISS single point with a search for lower states in our DFT code, 3 runs (211 atoms): 826 to 924 s each on 32 vCPUs (AMD EPYC 9755).", "HISS single point with a search for lower states in our DFT code (208 atoms): 58 s on one H200.", "HISS single point with a search for lower states in our DFT code (207 atoms): 44 s on one H100.", "RPBE single point with a search for lower states in our DFT code, 5 runs (207 to 211 atoms): 51 to 100 s each on 16 vCPUs (AMD EPYC, Intel Xeon).", "r²SCAN+rVV10 single point with a search for lower states in our DFT code, 5 runs (207 to 211 atoms): 75 to 229 s each on 16 vCPUs (AMD EPYC, AMD EPYC 9755, Intel Xeon).", "r²SCAN displacements of hydrogen in our DFT code, 3 runs (211 atoms): 171 to 187 s each on 16 vCPUs (AMD EPYC, Intel Xeon)."]}